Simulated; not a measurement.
{"material": "Hf0.5Zr0.5O2 with Ga on 6.25% of the cation sites and compensating vacancies on 1.56% of the O sites, as a (001) film at +3% biaxial strain", "wanted": "its permittivity, stiffness and piezoelectric constants", "series": ["Hf0.5Zr0.5O2 with 2 X on cation sites and 1 anion vacancy, in a cell of 32 formula units, as a (001) film at +3% strain: the element X changes", "Hf0.5Zr0.5O2 with 2 Ga on cation sites and 1 anion vacancy, in a cell of 32 formula units, as a (001) film: the strain changes", "Fluorite oxides with 2 Ga on cation sites and 1 anion vacancy, in a cell of 32 formula units, as a (001) film at +3% strain: the host changes"], "method": "Plane-wave PAW DFT in our DFT code, at 0 K, in a neutral periodic cell of 32 formula units, Hf15Zr15Ga2O63, with a smooth cutoff centred at 570 eV (510 in HSE06). Structures were searched with the learned potential PET-MAD, and relaxed on the forces of r²SCAN+rVV10. The cations are in one fixed quasi-random arrangement. Vacancies and guest anions are on the lowest sites that a search of each stress-free phase found. The search for the tetragonal phase leans against forms in which Hf and Zr lose their eighth bond, so such a form can lie lower. The film is a bulk cell with no surfaces, whose plane is held at this strain from the same composition's stress-free polar phase (positive is tensile). It can stretch and shear out of that plane. The other phases are clamped to that plane, each in the lowest of the orientations that fit it best. One that wasn't found may last in an orientation that fits less well. Values in r²SCAN, PBEsol and LDA are each relaxed again in that functional, on its own lattice. Gaps are between the last filled and the first empty level on four k-points that include Γ, after a search for lower electronic states, and HSE06's are on the r²SCAN+rVV10 structures. Optical permittivities and Born charges are by perturbation theory, on k-points that our DFT code refines. The ions' harmonic response, the stiffness and the Berry phases are by finite differences on the k-point (¼, ¼, ¼).", "definitions": "Permittivities are relative and at fixed strain, stiffnesses are at fixed field, and piezoelectric constants are the proper ones. All are those of one domain, with no part from moving walls, hopping defects or a change of phase. Axes 1, 2 and 3 are x, y and z, which lie along or near each cell's a, b and c. In the polar phase a is the long axis, and c points along the polarisation as counted from the fluorite structure. The tetragonal phase has a cell like the fluorite's, and its fourfold axis is that of its largest shift, which is usually a. d33f is along the normal of the film, with the plane across it clamped. A mean is a third of the trace. Stiffnesses are the slopes of the stress in the strained state, and C13 is that of σ3. The effective polar frequency is that at which one vibration with all the Born charges' strength would give the ions' part of the permittivity. The shifts are means along axis 3, for a field or a strain along it, and linearity is tested only there. Coordinations are Hoppe's effective ones.", "known_errors": ["Mean errors of r²SCAN+rVV10 against measurements at room temperature, with marks that were set beforehand: monoclinic and polar fluorites' static permittivity, 17% on 4 values (mark 25%); bulk yttria-stabilised zirconia's static permittivity, 21% on 4 values (mark 20%) and 44% on 1 change with doping, which misses; doped tetragonal and cubic films' static permittivity, 41% on 6 values (mark 25%), which misses; yttria-stabilised zirconia's optical permittivity, 9% on 1 value (mark 10%).", "For HfO2 and its alloys alone, the sizes were off by these amounts: static permittivity −31 to +145% (8 values).", "For ZrO2 and its alloys alone, the sizes were off by these amounts: static permittivity −11 to +27% (6 values); optical permittivity +9% (1 value).", "Laboratories differ by up to about half on these permittivities. Stiffnesses, piezoelectric constants, strained films and uncompensated vacancies weren't checked against measurements.", "Against denser k-meshes, in one or two doped cells, the semilocal permittivities, stiffnesses and e33 moved by 0.2% at most, and the shears' e by under 2%, but the one k-point splits tetragonal HfO2's two equal principal values by up to 6%.", "In 16 polar cells VASP, along our DFT code's patterns of shifts, differed on average by 2.9% in the ions' part of ε33, 3.7% in e33 and 0.6% in C33.", "In 3 doped hafnias, the standard deviation between two or three quasi-random arrangements was 0 to 2% in the monoclinic phase's mean static permittivity, 1 to 5% in the polar one's, 18 to 39% in the tetragonal one's and 7 to 43% in e33.", "In 5 doped zirconias, the standard deviation between two or three quasi-random arrangements was 0 to 1% in the monoclinic phase's mean static permittivity, 1 to 10% in the polar one's, 2 to 7% in the tetragonal one's and 3 to 32% in e33."], "phases": {"polar orthorhombic (Pca2₁)": {"not_found": "It distorted past our own limits for counting it as that phase, or changed its variant. It ended 0.35 Å rms from the pure polar phase, with 8 atoms over 0.7 Å from its sites, and 44% of the way to the monoclinic phase."}, "tetragonal (P4₂/nmc)": {"not_found": "It relaxed to a structure nearer to the polar phase. It ended 0.16 Å rms from the pure polar phase, with 0 atoms over 0.7 Å from its sites, and 24% of the way to the Pbcn phase."}, "monoclinic (P2₁/c)": {"orientation": "It has its long axis (when stress-free) in the film's plane and its twofold axis in the film's plane.", "mean_static_permittivity": {"r²SCAN+rVV10": 18.7, "r²SCAN": 19.0, "PBEsol": 19.5, "LDA": 18.6}, "static_permittivity_normal_to_the_film": {"r²SCAN+rVV10": 20.4, "r²SCAN": 20.7, "PBEsol": 21.4, "LDA": 20.4}, "static_permittivity's_principal_values": {"r²SCAN+rVV10": [16.0, 19.3, 20.8], "r²SCAN": [16.3, 19.6, 21.2], "PBEsol": [16.8, 20.1, 21.7], "LDA": [16.1, 19.3, 20.6]}, "mean_optical_permittivity": {"r²SCAN+rVV10": 4.65, "r²SCAN": 4.62, "PBEsol": 5.04, "LDA": 5.05}, "gap_eV": {"r²SCAN+rVV10": 4.27, "r²SCAN": 4.32, "PBEsol": 3.72, "LDA": 3.68, "HSE06": 5.4}, "lattice_constants_A": {"r²SCAN+rVV10": [5.401, 5.178, 5.087], "r²SCAN": [5.422, 5.189, 5.102], "PBEsol": [5.392, 5.174, 5.084], "LDA": [5.341, 5.135, 5.041]}, "what_explains_them_in_r²SCAN+rVV10": {"angles_deg": [90.2, 99.4, 90.0], "volume_per_cation_site_A3": 35.09, "density_g_per_cm3": 7.681, "by_element": {"Ga": {"coordination": 4.9, "bond_A": 1.975, "bader_charge_e": 1.99, "mean_born_charge_e": 3.46, "shift_against_O_pm_per_MV_per_cm": 0.62}, "Hf": {"coordination": 6.5, "bond_A": 2.127, "bader_charge_e": 2.72, "mean_born_charge_e": 5.12, "shift_against_O_pm_per_MV_per_cm": 0.63}, "Zr": {"coordination": 6.4, "bond_A": 2.135, "bader_charge_e": 2.68, "mean_born_charge_e": 5.21, "shift_against_O_pm_per_MV_per_cm": 0.65}, "O": {"coordination": 3.3, "bond_A": 2.124, "bader_charge_e": -1.35, "mean_born_charge_e": -2.57}}, "mean_stress_in_the_plane_GPa": 4.0, "vacancies'_and_guest_anions'_sites": [{"what": "anion vacancy", "bonded_sites": ["Ga", "Hf", "Zr"], "nearest_dopant_A": 2.1}], "effective_polar_frequency_per_cm": 336, "ions'_part_of_the_permittivity_33": {"linear": 15.7, "between fields of ±1 MV/cm": 15.7}}}}, "r²SCAN+rVV10_structure_of_the_monoclinic_phase": {"cell_A": [[10.802, 0.0, 0.0], [0.0, 10.355, 0.0], [-1.661, -0.04, 10.037]], "fractional_positions": {"Ga": "0.9708 0.0152 0.9962; 0.2361 0.2095 0.5303", "Hf": "0.9805 0.5250 0.0156; 0.0195 0.7795 0.2322; 0.9779 0.5221 0.5118; 0.0196 0.2711 0.7465; 0.2785 0.4965 0.2210; 0.2612 0.4740 0.7326; 0.5219 0.2711 0.2353; 0.5206 0.7745 0.2376; 0.4836 0.0223 0.5133; 0.4737 0.5151 0.5082; 0.5169 0.2667 0.7349; 0.7294 0.7297 0.0124; 0.7741 0.9790 0.2348; 0.7711 0.4798 0.2345; 0.7703 0.9770 0.7347", "Zr": "0.0126 0.2594 0.2315; 0.9867 0.0302 0.5121; 0.0167 0.7740 0.7334; 0.2324 0.2242 0.0159; 0.2291 0.7363 0.0052; 0.2693 0.9872 0.2419; 0.2262 0.7273 0.5091; 0.2730 0.9781 0.7347; 0.4827 0.0196 0.0121; 0.4816 0.5180 0.0052; 0.5187 0.7678 0.7326; 0.7331 0.2258 0.0080; 0.7313 0.2303 0.5111; 0.7293 0.7280 0.5118; 0.7667 0.4796 0.7379", "O": "0.1625 0.1506 0.1800; 0.1183 0.3914 0.1309; 0.1395 0.6364 0.1464; 0.1042 0.9044 0.0993; 0.0720 0.1802 0.4152; 0.0463 0.6667 0.4051; 0.1979 0.8380 0.3384; 0.1447 0.1277 0.6563; 0.1008 0.3858 0.6118; 0.1367 0.6248 0.6483; 0.1136 0.8830 0.5957; 0.0527 0.1591 0.9236; 0.1923 0.3426 0.8517; 0.0495 0.6621 0.9051; 0.1933 0.8423 0.8392; 0.3959 0.1273 0.1512; 0.3649 0.3731 0.0948; 0.3896 0.6284 0.1485; 0.3618 0.8716 0.1024; 0.3070 0.0924 0.4199; 0.4299 0.3993 0.3407; 0.2892 0.5741 0.4037; 0.4475 0.9115 0.3444; 0.3993 0.1158 0.6616; 0.3430 0.3528 0.5932; 0.3847 0.6178 0.6447; 0.3636 0.8654 0.5974; 0.3045 0.0871 0.9088; 0.4416 0.4090 0.8337; 0.3002 0.5899 0.9048; 0.4453 0.9027 0.8455; 0.6450 0.1222 0.1508; 0.6126 0.3781 0.0978; 0.6389 0.6223 0.1496; 0.6123 0.8767 0.0992; 0.5575 0.1572 0.4030; 0.6922 0.3463 0.3433; 0.5449 0.6559 0.4033; 0.6964 0.8418 0.3426; 0.6415 0.1219 0.6483; 0.6013 0.3763 0.5961; 0.6351 0.6197 0.6467; 0.6126 0.8776 0.5981; 0.5533 0.1599 0.9065; 0.6929 0.3390 0.8398; 0.5542 0.6573 0.9030; 0.6962 0.8380 0.8408; 0.8963 0.1186 0.1427; 0.8620 0.3697 0.0987; 0.8899 0.6277 0.1520; 0.8589 0.8674 0.1002; 0.8142 0.1017 0.3994; 0.9506 0.4101 0.3428; 0.7999 0.5876 0.4053; 0.9510 0.9186 0.3421; 0.8920 0.1287 0.6510; 0.8571 0.3738 0.6023; 0.8852 0.6293 0.6493; 0.8622 0.8741 0.5949; 0.8023 0.0870 0.9027; 0.9448 0.4088 0.8504; 0.8040 0.5892 0.9097; 0.9450 0.9110 0.8404"}}, "run_times": ["one phase's search with PET-MAD, and its r²SCAN+rVV10 relaxations in our DFT code, 3 runs (95 atoms): 739 to 1,021 s each on 4 vCPUs (AMD EPYC).", "one phase's search with PET-MAD, and its r²SCAN+rVV10 relaxations in our DFT code, 3 runs (95 atoms): 730 to 1,269 s each on 8 vCPUs (AMD EPYC).", "one phase's r²SCAN+rVV10 relaxations in our DFT code as a clamped film, with starts and steps from PET-MAD, 3 runs (95 atoms): 217 to 545 s each on 8 vCPUs (AMD EPYC).", "r²SCAN+rVV10 relaxations and responses to fields and strains, for 1 phase, in our DFT code (95 atoms): 1,204 s on 16 vCPUs (AMD EPYC).", "the phases relaxed again in r²SCAN, in our DFT code, with steps from PET-MAD (95 atoms): 108 s on 8 vCPUs (AMD EPYC).", "r²SCAN relaxations and responses to fields and strains, for 1 phase, in our DFT code (95 atoms): 541 s on 16 vCPUs (AMD EPYC).", "the phases relaxed again in PBEsol, in our DFT code, with steps from PET-MAD (95 atoms): 96 s on 8 vCPUs (AMD EPYC).", "PBEsol relaxations and responses to fields and strains, for 1 phase, in our DFT code (95 atoms): 431 s on 16 vCPUs (AMD EPYC).", "the phases relaxed again in LDA, in our DFT code, with steps from PET-MAD (95 atoms): 115 s on 8 vCPUs (AMD EPYC).", "LDA relaxations and responses to fields and strains, for 1 phase, in our DFT code (95 atoms): 236 s on 16 vCPUs (AMD EPYC).", "HSE06 single points in our DFT code, with a search for lower electronic states (95 atoms): 13 s on one H200."]}